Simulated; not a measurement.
{"formula": "Sc3NiAl2", "space_group": "P4/mmm", "property": "relaxed structure and formation energy", "method": {"name": "r²SCAN", "program": "dft", "known_error": "On alloys and other crystals with few anions or none in our tests, it missed measured formation enthalpies by 0.05 eV per atom and volumes by 1.5% on average. Its competing phases and elements may have used any of our builds. Put on one zero, their energies agreed within 0.13 meV per atom in nine of ten, but about one magnetic run in fifty ended in another state."}, "notes": ["A learned potential took the relaxation's first steps, and DFT finished it. No distortion of lower symmetry was looked for, except any that an order of spins or orbitals brings, so the crystal may be unstable against one.", "The hull is built from a list of measured and predicted phases of these elements, in the same method. Most of those were relaxed by a learned potential and then loosely by DFT, which in a few left the potential's cell as it was.", "In our tests the cohesive energies of 22 transition metals missed by 0.4 eV per atom on average, and a compound carries its elements' errors in proportion.", "The states at the Fermi level are averaged over about 0.1 eV.", "A label such as Sc1 counts that element's sites, in the structure's order.", "The formation energy is relative to hcp Sc (ferromagnetic in r²SCAN, unlike the real metal; the moments lower that metal by about 40 meV per Sc atom), ferromagnetic fcc Ni and fcc Al.", "Our list of phases has no other structure of this formula, so none was compared."], "values": {"formation_energy_eV_per_atom": -0.475, "energy_above_hull_meV_per_atom": 55, "cohesive_energy_eV_per_atom": 4.46, "band_gap_eV": 0.0, "states_at_fermi_level_per_eV_per_atom": 0.43, "unenhanced_sommerfeld_coefficient_mJ_per_K2_per_mol_of_atoms": 1.02, "density_g_per_cm3": 3.79, "volume_Å3_per_atom": 18.05, "magnetic_order": "none", "dimensions_of_bonding": 3, "is_polar": false, "nearest_neighbours_Å": {"Sc–Ni": 2.74, "Sc–Al": 2.92}, "neighbours": {"Sc1": "8 Al at 2.92 Å and 6 Sc (4 at 3.26 and 2 at 3.61 Å)", "Sc2": "4 Ni at 2.74 Å, 4 Al at 2.93 Å and 6 Sc (1 at 2.98, 4 at 3.26 and 1 at 3.61 Å)", "Ni": "8 Sc at 2.74 Å, 4 Ni at 3.26 Å and 2 Al at 3.30 Å", "Al": "8 Sc (4 at 2.92 and 4 at 2.93 Å), 4 Al at 3.26 Å and 1 Ni at 3.30 Å"}, "lowest_mixture_of_other_formulas": [{"formula": "Sc11Ni4Al9", "space_group": "Cmmm", "share_of_atoms": 0.8, "formation_energy_eV_per_atom": -0.569, "structure_is_from": "Alexandria"}, {"formula": "Sc4NiAl", "space_group": "F-43m", "share_of_atoms": 0.2, "formation_energy_eV_per_atom": -0.375, "structure_is_from": "Alexandria"}], "energy_above_that_mixture_meV_per_atom": 55}, "structure": {"cell": {"a": 3.258, "c": 10.201}, "sites": [["Sc", "1a", 0, 0, 0], ["Sc", "2g", 0, 0, 0.3541], ["Ni", "1d", 0.5, 0.5, 0.5], ["Al", "2h", 0.5, 0.5, 0.1763]], "relaxed_in": "r²SCAN", "before_relaxation": {"source": "a calculated one from the Alexandria database", "space_group": "P4/mmm", "cell": {"a": 3.242, "c": 10.456}, "sites": [["Sc", "1a", 0, 0, 0], ["Sc", "2g", 0, 0, 0.3548], ["Ni", "1d", 0.5, 0.5, 0.5], ["Al", "2h", 0.5, 0.5, 0.1764]]}}, "notes_on_the_results": {"notes": ["The relaxed crystal is itself among the listed phases, one from Alexandria.", "No lower state came from starting with parallel or opposed spins."]}, "run_times": {"relaxation_and_ground_state": ["The learned potential PET-OMat, first guess at the structure, which DFT may not use (6 atoms): 12 s on 4 vCPUs (AMD EPYC).", "r²SCAN single point, 10 runs: from 6 s (6 atoms, 288 k-points, light settings) to 22 s (12 atoms, 144 k-points, spin-polarised, light settings) on 4 vCPUs (AMD EPYC), summing to 2.1 min.", "r²SCAN relaxation (6 atoms, 384 k-points, 6 steps): 12 s on 4 vCPUs (AMD EPYC).", "r²SCAN single point with band energies (6 atoms, 392 k-points, bands at 205 k-points): 11 s on 4 vCPUs (AMD EPYC).", "Together these used 11 vCPU-minutes."]}}